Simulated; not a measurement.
{"series": "NH₂ on the dangling bonds in a stack of Al₂O₃ on Si(001)", "what_changes": "the site", "about": "These values are gathered from the members' own records, and the series may have further members that aren't given here. A pair of members is compared in the methods that have both. The methods disagree on it if two put it in opposite orders, each by more than any stated margin, and it's otherwise too close to tell if one is within that margin. Signs are counted likewise. A percentage is null where the mean size is within the margin. Agreement between methods doesn't show that they're right.", "quantities": [{"quantity": "the binding energy against the free atoms or radicals, in eV, with the Fermi level at mid-gap in Si", "methods_and_checks": ["Plane-wave PAW DFT, with waves that fade out about a cutoff of 510 eV and end at 561, the one k-point (¼, ¼, ¼) and 0.01 eV of Gaussian smearing. The meta-GGA r²SCAN and the screened hybrid HSE06 each relaxed all the atoms, at a fixed lattice. The learned potential PET-MAD proposed the forms. Each defect is in its lowest held charge, and a group such as OH is whole unless a note says otherwise. A layer's band edges are calculated apart, in the same functional on a k-mesh, and lined up by the potential at its inner atoms. They are the bulk material's, and lack a thin layer's confinement, though a monolayer's are those of the lone sheet. A crystal's have r²SCAN's shift from spin–orbit coupling, which nothing else has, and a glass's lie in the tails of its bands. Against 10 measured activation energies of H₂'s reaction with dangling bonds and of the H's loss, with zero-point terms, HSE06 was 0.35 eV off on average (16% of their size). That missed our marks, but beat predicting no change between like cases. The others' mean misses were: HISS 0.36 eV (17%), r²SCAN 0.39 eV (18%). At the Si and Ge of a channel, its barriers counted from H₂ in the gas were on average 0.33 eV too low (21%), and its energies to free an H atom 0.48 eV too high (18%). Some of the measured barriers count from H₂ dissolved in the oxide, which could move that first error by 0.1 eV (6%) either way. Those are all in Si, SiGe, SiC or SiO₂, and no other material's, passivant's or step's energy was checked. r²SCAN's anharmonic X–H stretches were on average 2.6% from 12 measured ones, some of them on free surfaces. That failed our check, as it did no better between like cases than predicting no change. Against 10 measured levels of dangling bonds at Si and SiC under SiO₂, HSE06 was 0.58 eV off on average (28% of the gap). That failed our check, as it did no better between like cases than predicting no change. On Si its +1/0 levels were on average 0.31 eV too low (28%), and its 0/−1 levels 0.13 eV too high (12%). On SiC those of a C adatom over a second-layer C, which may not be the measured centre, were 2.01 eV too high (62%). Against 46 measured levels of main-group defects in bulk crystals, placed in the middle of such stacks' channels, HSE06 gave a value for 43, and was 0.13 eV off on average (7% of the gap). That missed our marks, but beat predicting no change between like cases. Against 24 measured levels of transition metals placed likewise, HSE06 was 0.18 eV off on average (13% of the gap). That passed our check. Against 9 measured levels in insulators, which are less surely assigned, HSE06 gave a value for 7, and was 0.54 eV off on average (8% of the insulator's calculated gap), mostly too low. That missed our marks, but beat predicting no change between like cases. Against 36 measured valence offsets at insulators, HSE06 was 0.73 eV off on average (36% of their size), mostly too low. That missed our marks, but beat predicting no change between like cases. HSE06's isotropic hyperfine couplings were a median of 22% from 9 measured ones. That missed our marks, but beat predicting no change between like cases. For Al₂O₃ on Si(001), the HSE06 barrier for holes from Si into amorphous Al₂O₃, as a mean over its interfaces, is 0.44 eV (14%) under the median of 4 laboratories' measurements, which span 0.8 eV. For Al₂O₃ on Si(001), the HSE06 barrier for electrons from the valence edge of Si into amorphous Al₂O₃, as a mean over its interfaces, is 0.74 eV (22%) under the median of 2 laboratories' measurements. On Al₂O₃ on Si(001): The disorder of so small a cell leaves a built-in field of about 0.7 V/nm in the film, in HSE06, which shifts its levels with depth."], "members": [{"member": "a dangling bond on Si, backed by three Si, at H108, 0.9 Å into the Si from interface 1, the upper (001) face of Si under Al₂O₃", "note": "The stack was built round an H atom at this site, so a larger passivant may have less room than one that was there as the insulator grew. In HSE06 the passivant isn't only a cap, as it also bonds to other atoms: in charge 0, Al127. Such a charge's energies aren't those of one bond.", "HSE06": 3.69, "HISS": 3.8, "r²SCAN": 3.69}, {"member": "a dangling bond on Si, backed by two Si and one O, at H120, 0.6 Å into the Si from interface 2, the lower (001) face of Si under Al₂O₃", "note": "At mid-gap HSE06 has the charge −1 when bare, and 0 with the passivant. The stack was built round an H atom at this site, so a larger passivant may have less room than one that was there as the insulator grew. In HSE06 the passivant isn't only a cap, as it also bonds to other atoms: in charge 0, Al145. Such a charge's energies aren't those of one bond. Bare: In charge 0 the atoms ended in different forms in HSE06 and r²SCAN, so part of their difference is one of structure.", "HSE06": 4.3, "HISS": 4.41, "r²SCAN": 4.29}], "agreement": {"margin": 0.05, "all methods": {"on_each_member's_sign": {"agree": 2, "disagree": 0}, "on_each_pair's_order": {"agree": 1, "disagree": 0}}, "HISS against HSE06": {"on_each_member's_sign": {"agree": 2, "disagree": 0}, "on_each_pair's_order": {"agree": 1, "disagree": 0}, "mean_difference": 0.11, "mean_absolute_difference_as_percent_of_the_mean_size": 2.8, "mean_absolute_difference_in_changes_between_members_as_percent_of_their_mean_size": 0.0}, "r²SCAN against HSE06": {"on_each_member's_sign": {"agree": 2, "disagree": 0}, "on_each_pair's_order": {"agree": 1, "disagree": 0}, "mean_difference": -0.005, "mean_absolute_difference_as_percent_of_the_mean_size": 0.1, "mean_absolute_difference_in_changes_between_members_as_percent_of_their_mean_size": 1.6}}}, {"quantity": "the energy that passivation takes up, in eV, with atoms exchanged with their elements and the Fermi level at mid-gap in Si", "methods_and_checks": ["Plane-wave PAW DFT, with waves that fade out about a cutoff of 510 eV and end at 561, the one k-point (¼, ¼, ¼) and 0.01 eV of Gaussian smearing. The meta-GGA r²SCAN and the screened hybrid HSE06 each relaxed all the atoms, at a fixed lattice. The learned potential PET-MAD proposed the forms. Each defect is in its lowest held charge, and a group such as OH is whole unless a note says otherwise. A layer's band edges are calculated apart, in the same functional on a k-mesh, and lined up by the potential at its inner atoms. They are the bulk material's, and lack a thin layer's confinement, though a monolayer's are those of the lone sheet. A crystal's have r²SCAN's shift from spin–orbit coupling, which nothing else has, and a glass's lie in the tails of its bands. Against 10 measured activation energies of H₂'s reaction with dangling bonds and of the H's loss, with zero-point terms, HSE06 was 0.35 eV off on average (16% of their size). That missed our marks, but beat predicting no change between like cases. The others' mean misses were: HISS 0.36 eV (17%), r²SCAN 0.39 eV (18%). At the Si and Ge of a channel, its barriers counted from H₂ in the gas were on average 0.33 eV too low (21%), and its energies to free an H atom 0.48 eV too high (18%). Some of the measured barriers count from H₂ dissolved in the oxide, which could move that first error by 0.1 eV (6%) either way. Those are all in Si, SiGe, SiC or SiO₂, and no other material's, passivant's or step's energy was checked. r²SCAN's anharmonic X–H stretches were on average 2.6% from 12 measured ones, some of them on free surfaces. That failed our check, as it did no better between like cases than predicting no change. Against 10 measured levels of dangling bonds at Si and SiC under SiO₂, HSE06 was 0.58 eV off on average (28% of the gap). That failed our check, as it did no better between like cases than predicting no change. On Si its +1/0 levels were on average 0.31 eV too low (28%), and its 0/−1 levels 0.13 eV too high (12%). On SiC those of a C adatom over a second-layer C, which may not be the measured centre, were 2.01 eV too high (62%). Against 46 measured levels of main-group defects in bulk crystals, placed in the middle of such stacks' channels, HSE06 gave a value for 43, and was 0.13 eV off on average (7% of the gap). That missed our marks, but beat predicting no change between like cases. Against 24 measured levels of transition metals placed likewise, HSE06 was 0.18 eV off on average (13% of the gap). That passed our check. Against 9 measured levels in insulators, which are less surely assigned, HSE06 gave a value for 7, and was 0.54 eV off on average (8% of the insulator's calculated gap), mostly too low. That missed our marks, but beat predicting no change between like cases. Against 36 measured valence offsets at insulators, HSE06 was 0.73 eV off on average (36% of their size), mostly too low. That missed our marks, but beat predicting no change between like cases. HSE06's isotropic hyperfine couplings were a median of 22% from 9 measured ones. That missed our marks, but beat predicting no change between like cases. For Al₂O₃ on Si(001), the HSE06 barrier for holes from Si into amorphous Al₂O₃, as a mean over its interfaces, is 0.44 eV (14%) under the median of 4 laboratories' measurements, which span 0.8 eV. For Al₂O₃ on Si(001), the HSE06 barrier for electrons from the valence edge of Si into amorphous Al₂O₃, as a mean over its interfaces, is 0.74 eV (22%) under the median of 2 laboratories' measurements. On Al₂O₃ on Si(001): The disorder of so small a cell leaves a built-in field of about 0.7 V/nm in the film, in HSE06, which shifts its levels with depth."], "members": [{"member": "a dangling bond on Si, backed by three Si, at H108, 0.9 Å into the Si from interface 1, the upper (001) face of Si under Al₂O₃", "note": "The stack was built round an H atom at this site, so a larger passivant may have less room than one that was there as the insulator grew. In HSE06 the passivant isn't only a cap, as it also bonds to other atoms: in charge 0, Al127. Such a charge's energies aren't those of one bond.", "HSE06": -2.21, "HISS": -2.45, "r²SCAN": -2.2}, {"member": "a dangling bond on Si, backed by two Si and one O, at H120, 0.6 Å into the Si from interface 2, the lower (001) face of Si under Al₂O₃", "note": "At mid-gap HSE06 has the charge −1 when bare, and 0 with the passivant. The stack was built round an H atom at this site, so a larger passivant may have less room than one that was there as the insulator grew. In HSE06 the passivant isn't only a cap, as it also bonds to other atoms: in charge 0, Al145. Such a charge's energies aren't those of one bond. Bare: In charge 0 the atoms ended in different forms in HSE06 and r²SCAN, so part of their difference is one of structure.", "HSE06": -2.82, "HISS": -3.06, "r²SCAN": -2.81}], "agreement": {"margin": 0.05, "all methods": {"on_each_member's_sign": {"agree": 2, "disagree": 0}, "on_each_pair's_order": {"agree": 1, "disagree": 0}}, "HISS against HSE06": {"on_each_member's_sign": {"agree": 2, "disagree": 0}, "on_each_pair's_order": {"agree": 1, "disagree": 0}, "mean_difference": -0.24, "mean_absolute_difference_as_percent_of_the_mean_size": 9.5, "mean_absolute_difference_in_changes_between_members_as_percent_of_their_mean_size": 0.0}, "r²SCAN against HSE06": {"on_each_member's_sign": {"agree": 2, "disagree": 0}, "on_each_pair's_order": {"agree": 1, "disagree": 0}, "mean_difference": 0.01, "mean_absolute_difference_as_percent_of_the_mean_size": 0.4, "mean_absolute_difference_in_changes_between_members_as_percent_of_their_mean_size": 0.0}}}]}